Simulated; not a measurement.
{"formula": "Sr2Cu2CoO2Se2", "space_group": "I4/mmm", "property": "dielectric response", "method": {"name": "r²SCAN finite displacements for the vibrations and the Born charges, by forces and Berry phases, and PBEsol+U (U = 3.32 eV on Co) perturbation theory for the electronic permittivity, at 0 K, in its magnetic order and averaged over that order's domains", "program": "dft", "known_error": "In our tests on magnetic insulators, nearly all with a U, PBEsol's electronic permittivity on its own structures was typically 17% above the measured one (17 crystals, whose mean errors ran from 5 to 40%), and in CrN, where it stood in as it does here, both permittivities were about 35% above those of one measured film."}, "notes": ["The indices and the reflectance, at normal incidence, hold well below the gap and above the vibrations, and the polarisability is by Clausius and Mossotti's relation. A single permittivity is a mean over directions, and the single index and the reflectance follow from the mean electronic permittivity. The principal indices are listed lowest first, and the birefringence is their spread.", "Tensors have x along a and y in the plane of a and b, and a Born tensor is that of the atom at its site's listed position, with a row for each direction of the field.", "The listed frequencies are harmonic, at Γ and transverse, with each degenerate set given once. Stability away from Γ wasn't calculated.", "The remaining notes are on the crystal's structure and ground state.", "r²SCAN can choose the wrong magnetic order, or give one to a crystal that really has none."], "caution": "Some of these results are doubtful; see the notes after them.", "values": {"static_permittivity": 19.1, "electronic_permittivity": 8.0, "ionic_permittivity": 11.1, "refractive_index": 2.83, "principal_refractive_indices": [2.807, 2.839, 2.839], "birefringence": 0.032, "reflectance_below_the_gap": 0.228, "electronic_polarisability_Å3_per_formula_unit": 25.0, "static_permittivity_tensor": [[16.3, 0, 0], [0, 16.3, 0], [0, 0, 24.7]], "electronic_permittivity_tensor": [[8.06, 0, 0], [0, 8.06, 0], [0, 0, 7.88]], "born_charges_e": [{"site": "Sr", "mean": 2.77, "tensor": [[2.61, 0, 0], [0, 2.61, 0], [0, 0, 3.09]]}, {"site": "Cu", "mean": 0.87, "tensor": [[1.03, 0, 0], [0, 1.03, 0], [0, 0, 0.53]]}, {"site": "Co", "mean": 2.41, "tensor": [[2.65, 0, 0], [0, 2.65, 0], [0, 0, 1.92]]}, {"site": "O", "mean": -2.74, "tensor": [[-2.37, 0, 0], [0, -3.29, 0], [0, 0, -2.56]]}, {"site": "Se", "mean": -2.1, "tensor": [[-2.14, 0, 0], [0, -2.14, 0], [0, 0, -2.02]]}], "infrared_active_frequencies_cm-1": [64, 73, 129, 132, 139, 172, 287, 330, 502], "permittivity_that_each_adds": [3.41, 0.06, 0.07, 1.84, 1.28, 0.99, 2.32, 0.86, 0.26], "other_optical_frequencies_cm-1": [42, 100, 107, 165, 165, 204, 240], "highest_polar_longitudinal_frequency_cm-1": 518}, "structure": {"cell": {"a": 4.031, "c": 18.382}, "sites": [["Sr", "4e", 0, 0, 0.4119], ["Cu", "4d", 0, 0.5, 0.25], ["Co", "2a", 0, 0, 0], ["O", "4c", 0, 0.5, 0], ["Se", "4e", 0, 0, 0.1689]], "relaxed_in": "r²SCAN", "starting_structure": "a measured one from the Crystallography Open Database"}, "ground_state": {"method": "r²SCAN", "program": "dft", "energy_above_hull_meV_per_atom": 36, "magnetic_order": "antiferromagnetic"}, "notes_on_the_results": {"notes": ["Perturbation theory here doesn't take r²SCAN with spin, so the electronic permittivity is PBEsol+U's, on the same structure. HSE06 gave no electronic permittivity. The response to a field didn't converge with the k-points of our usual mesh, and no finer one was run. So PBEsol stood in for HSE06, with a U of 3.32 eV on Co. In our tests PBEsol+U's value was 8 to 34% above HSE06's in seven magnets, and 81% in one with a narrow gap, so it doesn't compare well with another crystal's in HSE06.", "Of the 11.1 that the ions add to the mean permittivity, 3.41 comes from the vibration at 64 cm⁻¹ (kinetic energy 57% Co, 25% Se and 10% Cu), 2.32 from that at 287 cm⁻¹ (81% O and 18% Co) and 1.84 from that at 132 cm⁻¹ (70% Se and 17% Cu). The polar vibrations' mean frequency, weighted by what each adds and taken over inverse squares, is 101 cm⁻¹.", "The lowest optical vibration's kinetic energy is 64% Cu and 30% Se, and the highest one's 94% O.", "With so narrow a gap the electronic permittivity can be far off.", "Whether it has a gap depends on its magnetic state, since it is a metal in at least one other that was tried.", "The structure's symmetry forbids piezoelectricity.", "For comparison, the crystal was relaxed again and calculated wholly in PBEsol, with a U of 3.32 eV on Co. Its volume there is 2.9% smaller. That gives a mean electronic permittivity of 7.95 and a static one of 19.7, with the lowest vibration at 45 cm⁻¹. That relaxation, and any run in PBEsol with phonons or Berry phases, count in this record's times, but not in its values.", "The remaining notes are on the crystal's structure and ground state.", "Without a U, the gap in r²SCAN of a compound with moments on an open d shell can be several times too narrow."]}, "run_times": {"this_property": ["r²SCAN finite-difference Γ-point phonons with their ground state (18 atoms, 72 k-points, spin-polarised): 34 min on 16 vCPUs (AMD EPYC).", "r²SCAN single point with Berry-phase polarisation, 13 runs (18 atoms, 7×7×7 k-mesh, spin-polarised): 3.5 to 18 min each on 16 vCPUs (AMD EPYC), summing to 1.8 h.", "HSE06 single point (18 atoms, 36 k-points, spin-polarised): 77 s on 16 vCPUs (AMD EPYC).", "HSE06 DFPT permittivity and Born charges with their ground state (18 atoms, 36 k-points, spin-polarised): 31 min on 32 vCPUs (AMD EPYC).", "PBEsol+U single point, 6 runs (18 atoms, spin-polarised): from 9 s (20 k-points, light settings) to 15 s (36 k-points) on 4 vCPUs (AMD EPYC), summing to 63 s.", "PBEsol+U single point, 3 runs (18 atoms, spin-polarised): from 20 s (160 k-points) to 31 s (192 k-points) on 16 vCPUs (AMD EPYC), summing to 72 s.", "PBEsol+U search for the lowest filling of the orbitals, 3 runs (18 atoms, 15 k-points, spin-polarised, light settings): 5 to 55 s each on 4 vCPUs (AMD EPYC), summing to 65 s.", "PBEsol+U single point with band energies, 4 runs (18 atoms, 160 k-points, spin-polarised): from 20 s (bands at 4 k-points) to 41 s (bands at 99 k-points) on 16 vCPUs (AMD EPYC), summing to 2.0 min.", "PBEsol+U DFPT permittivity and Born charges with their ground state, 2 runs (18 atoms, spin-polarised): 8.5 min (72 k-points, 576-point k-mesh for the field's response in a reduced basis) and 20 min (288 k-points, 672-point k-mesh for the field's response in a reduced basis) on 32 vCPUs (Intel Xeon).", "PBEsol+U relaxation (18 atoms, 75 k-points, spin-polarised, 6 steps): 24 s on 16 vCPUs (AMD EPYC).", "PBEsol+U DFPT Γ-point phonons, permittivity and Born charges with their ground state (18 atoms, 72 k-points, spin-polarised): 66 min on 16 vCPUs (AMD EPYC).", "Together these used 88 vCPU-hours."]}}